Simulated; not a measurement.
{"formula": "Pt6CuGa2", "space_group": "P4_2/mnm", "property": "optical response and colour of a metal", "method": {"name": "r²SCAN", "program": "dft", "known_error": "In our tests on 21 metals, its reflectance near 633 nm missed the measured one by 4 percentage points in the median, but by 19 to 28 in copper, TiN and AuAl₂, and in an earlier test by 38 in VN."}, "notes": ["The spectrum is that of independent particles, without local fields or spin–orbit coupling. The free electrons' damping isn't calculated, but taken as 0.1 eV. The transitions between bands are smeared by 0.1 eV, and their lifetimes, which would smooth peaks and dips, are left out.", "A reflectance is a flat surface's at normal incidence, and the colour is that of its mirror reflection in daylight. They and ε are means over polarisations. The film is free-standing and has that mean ε, and the sunlight is AM1.5G. The sphere is far smaller than the wavelength, and a value for a range is a mean over photon energy.", "The lowest plasmon is taken as the first energy at which ε₁ rises through zero with an ε₂ under 2, or under 5 if that zero is sharp."], "structure": {"cell": {"a": 7.995, "c": 4.107}, "sites": [["Pt", "4f", 0.3646, 0.3646, 0], ["Pt", "8i", 0.0112, 0.3257, 0], ["Cu", "2a", 0, 0, 0], ["Ga", "4g", 0.3125, 0.6875, 0]], "relaxed_in": "r²SCAN", "starting_structure": "a calculated one from the Alexandria database"}, "values": {"unscreened_plasma_energy_of_free_electrons_eV": 4.12, "least_unscreened_plasma_energy_over_polarisations_eV": 3.91, "polarisation_of_plasmon_and_onset": "none, as they are those of the mean ε", "lowest_plasmon_eV": null, "interband_onset_eV": null, "reflectance_percent": {"450 nm": 54, "550 nm": 60, "633 nm": 64, "650 nm": 65}, "permittivity_at_633_nm": {"ε1": -9.1, "ε2": 22}, "interband_ε2": {"0.5 eV": 91, "0.75 eV": 55, "1 eV": 45, "1.25 eV": 39, "1.5 eV": 31, "2 eV": 20, "3 eV": 12, "5 eV": 6.9}, "plasmonic_quality_−ε1/ε2_at_633_nm": 0.42, "colour_CIELAB": {"L*": 82, "a*": 1, "b*": 5, "C*": 5}, "sunlight_absorbed_by_an_opaque_piece_percent": 35, "daylight_through_a_10_nm_film_percent": 23, "width_of_hyperbolic_range_eV": 0.0, "absorption_of_a_small_sphere_in_water_um2_per_um3": {"400 to 700 nm": 17, "700 to 1350 nm": 4.0}, "mean_interband_ε2_from_800_to_2500_nm": 48}, "ground_state": {"method": "r²SCAN", "program": "dft", "energy_above_hull_meV_per_atom": 59, "magnetic_order": "none"}, "notes_on_the_results": {"notes": ["The free electrons' plasma energy is 4.12 eV (4.2 across c and 3.9 along c). The mean ε₁ first rises through zero at 4.24 eV, but with an ε₂ of 7.5 that is too damped to count as a plasmon. The mean ε has no plasmon up to 24 eV.", "Up to 8 eV, the mean ε₂ of the transitions between bands has a local peak of 7.4 at 6.8 eV. It is already over 1 at 0.3 eV, the lowest energy that is looked at, so no onset is given.", "At 633 nm, depending on the polarisation, it reflects 63% across c and 67% along c, a contrast of 5 points by the unrounded values.", "The absorption of a small sphere of it in water has no strong, clear peak between 0.5 and 5 eV, but rises to 57 μm² per μm³ by 5 eV. The sphere's plasmon needs ε₁ near −3.5 and a small ε₂.", "From 7.08 eV to 8 eV, the highest that is looked at, ε₁ is negative for one polarisation and positive for another, and that is the widest of several such stretches. But to count as hyperbolic it has to be larger in size than ε₂ in both, and no such range is 0.05 eV wide. Within that stretch it comes nearest at 7.24 eV, where ε is −0.43 + 6.8i across c and 0.53 + 7.2i along c."]}, "run_times": {"this_property": ["r²SCAN single point with independent-particle optics (18 atoms, 224 k-points, 112-point k-mesh for the optics, 297 bands, k·p interpolation between the k-points): 3.4 min on 4 vCPUs (Intel Xeon)."]}}